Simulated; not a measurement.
{"formula": "Mg2CdSb2", "space_group": "P3m1", "property": "spin–orbit splittings at the band edges", "method": {"name": "r²SCAN with spin–orbit coupling", "program": "dft", "known_error": "In our tests on 11 semiconductors with no atom heavier than tellurium, r²SCAN's split-off energies were typically 5% under the measured ones (in Carrier and Wei, arXiv:cond-mat/0403409), while its gaps are usually too narrow, and its spin splittings have had only one test against measurement (Sakano et al., arXiv:1205.3005)."}, "notes": ["The bands, and so the gap, were made self-consistent with spin–orbit coupling, with no atom moved.", "The remaining notes are on the crystal's structure and ground state.", "With spin–orbit coupling a gap in r²SCAN+rVV10 is usually too narrow, so it needn't be nearer the real one than the gap without."], "caution": "The crystal's structure or ground state is in some doubt; see the notes after the results.", "values": {"r²SCAN_gap_without_the_coupling_eV": 0.14, "r²SCAN_gap_with_the_coupling_eV": 0.0}, "structure": {"cell": {"a": 4.539, "c": 7.304}, "sites": [["Mg", "1a", 0, 0, 0], ["Mg", "1b", "1/3", "2/3", 0.3679], ["Cd", "1c", "2/3", "1/3", 0.7516], ["Sb", "1a", 0, 0, 0.5951], ["Sb", "1c", "2/3", "1/3", 0.1526]], "relaxed_in": "r²SCAN+rVV10", "starting_structure": "a calculated one, made by putting other elements into a structure from the Materials Project or the Crystallography Open Database and relaxing it with the learned potential PET-OMat"}, "ground_state": {"method": "r²SCAN+rVV10", "program": "dft", "energy_above_hull_meV_per_atom": 10, "magnetic_order": "none"}, "notes_on_the_results": {"notes": ["With the coupling any gap is under 0.05 eV in this functional, so there are no band edges to tell of.", "The remaining notes are on the crystal's structure and ground state.", "In r²SCAN+rVV10, a gap as narrow as this crystal's is often half the real one, or less."]}, "run_times": {"this_property": ["r²SCAN single point, 2 runs (5 atoms): 3 s (100 k-points) and 5 s (320 k-points) on 4 vCPUs (AMD EPYC).", "r²SCAN single point with band energies, 3 runs (5 atoms, 240 k-points): from 6 s (bands at 42 k-points) to 9 s (bands at 118 k-points) on 4 vCPUs (AMD EPYC), summing to 21 s.", "r²SCAN+SOC single point with band energies (5 atoms, 144 k-points, with a search for the band edges over many further k-points): 12 s on 16 vCPUs (Intel Xeon).", "Together these used 5.1 vCPU-minutes."]}}